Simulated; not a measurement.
{"material": "Pnma Ni₂Si(100) on Pnma GeSe(100)", "family": "metals on semiconductors and insulators", "design": {"substrate": "GeSe", "film": "Ni2Si", "fit": 1}, "method": "One abrupt interface between two stoichiometric slabs in vacuum, at 0 K, with the film strained to the substrate. Indices are on the axes of each space group's standard setting. Each crystal was relaxed beforehand in r²SCAN+rVV10 in VASP. The learned potential PET-MAD ranked its faces and endings, and with D3 chose the arrangement, and but for magnetic metals and some other magnets set the film's thinning and inner displacements and each slab's far face, which DFT holds as they are. r²SCAN+rVV10 in our DFT code (PAW, 480 eV, dipole correction) relaxed up to 6 Å on each side of the interface, and the same atoms of each slab alone, for up to three pairs of endings. The values are those of the pair with the highest work of separation less the cost of its two cuts, which is the potential's less what the bare slabs gain in DFT. Band edges are those of the unstrained bulk crystals in HSE06, plus any spin–orbit shift from r²SCAN in VASP, lined up by the atoms' potentials in each slab's middle, and followed to the interface along any field there.", "check_against_measurements": {"summary": "The barriers were compared with published measurements on 249 pairs, whatever face was measured and with a pair's two barriers related by its measured gap, and were 0.45 eV off for electrons and 0.53 for holes (root mean square), with the largest misses on wide gaps. Their differences between two substrates under one metal beat predicting none, though for electrons only narrowly without the gaps of over 5 eV, but those between two metals on one substrate didn't: they were 0.44 eV off against 0.38, though 70% of those measured at 0.2 eV or more had the right sign. The works were compared with those of 62 pairs, mostly from liquid drops on ceramics or glass and then raised by 28% (the median by which the solid metals' calculated surface energies exceed their liquids' measured surface tensions), and were 0.76 J/m² too high on average, most of all on nitrides, SiC and diamond, and their differences were worse than predicting none (1.04 against 0.54 J/m²). The dipole is unchecked. Where two metals' barriers were calculated to differ by 0.65 eV or more, the measured difference was typically a third of that, so a ranking of metals is the calculation's, and may not hold in real contacts. The 25 electron barriers that were calculated at 0.6 eV or less, with 1.5 eV or more for holes, were 0.5 eV too low on average. About a fifth of the library was added after this comparison: most of its magnets, ordered alloys and semimetals, every crystal of over 24 atoms, and those with Pr, Nd or a noble gas. Eleven electron barriers with those metals, seven of them Cr's, were then 0.77 eV off, or 0.43 without Cr on BN, which was 2.2 eV too low. Three more were stopped unfinished.", "properties": {"electron barrier": {"bar": "missed, with an error in a change of substrate of 0.63 eV, against a bar of 0.40 and 1.31 for predicting no change", "least_change_taken_as_resolved": "0.65 eV"}, "hole barrier": {"bar": "missed, with an error in a change of substrate of 0.80 eV, against a bar of 0.40 and 1.71 for predicting no change", "least_change_taken_as_resolved": "0.8 eV"}}, "failed": {"a barrier's change between two metals on one substrate": "an error of 0.44 eV, against a bar of 0.40 and 0.38 for predicting no change", "work of separation": "an error in a change of 1.04 J/m², against a bar of 0.45 and 0.54 for predicting no change"}}, "known_limit": "Against measurements of liquid metals on crystals with a gap, this method's works of separation did worse than predicting no change. They are those of ideal, clean faces, and can be many times the measured ones, above all on diamond, SiC and nitrides.", "warnings": ["Nothing tests how far the two crystals would react in time, or whether this interface could be grown. Other faces, endings or oxygen contents can give very different values."], "caution": "Some of these results are doubtful; see the notes after them.", "substrate": {"formula": "GeSe", "space_group": "Pnma", "lattice_lengths_A": [10.904, 3.785, 4.571], "face": "(100)", "cells_in_the_ending": 1, "outer_planes_before_relaxing": "GeSe, GeSe at 2.6 Å", "on_the_relaxed_bare_face": "each element's outermost atom lies at a depth of 0.0 Å for Ge and 0.2 Å for Se", "hse06_gap_eV": 1.33, "r2scan_rvv10_gap_without_spin_orbit_coupling_eV": 1.04, "spin_orbit_coupling_included": true, "bare_ionisation_energy_eV": 4.96, "bare_electron_affinity_eV": 3.63}, "film": {"formula": "Ni2Si", "space_group": "Pnma", "lattice_lengths_A": [4.913, 3.698, 6.996], "face": "(100)", "cells_in_the_ending": 1, "outer_planes_before_relaxing": "Ni, Ni at 0.4 Å, NiSi at 1.1 Å, NiSi at 1.7 Å", "on_the_relaxed_bare_face": "each element's outermost atom lies at a depth of 0.0 Å for Ni and 0.7 Å for Si", "note": "The lattice lengths are the unstrained crystal's, and the bare levels the strained film's.", "bare_work_function_eV": 4.59}, "fit": "2 cells of Ni₂Si(100) on 3 of GeSe(100), with [010] along [010], in 51.9 Å² and 120 atoms; the film is strained by +2.4% and −2.0% in the plane and −0.3% along its normal", "values": {"electron_barrier_eV": 0.56, "hole_barrier_eV": 0.78, "work_of_separation_J_per_m2": 1.83, "shortest_distance_across_A": 2.27, "interface_dipole_eV": 0.41}, "standard_errors": {}, "definitions": {"electron_barrier_eV": "The substrate's conduction edge less the Fermi level.", "hole_barrier_eV": "The Fermi level less the substrate's valence edge.", "work_of_separation_J_per_m2": "The energy to part the interface into two relaxed slabs, with the film still strained.", "shortest_distance_across_A": "The shortest distance between an atom of the substrate and one of the film.", "interface_dipole_eV": "How far joining raises the film's levels against the substrate's, from where a common vacuum level puts them."}, "search": ["the learned potential PET-MAD, with D3's dispersion, relaxed 48 placings of 3 pairs of endings, and has a work of separation of 1.90 J/m² for this one", "GeSe ends, before relaxing and in one cell of its face, in GeSe, GeSe at 2.6 Å", "Ni₂Si ends, before relaxing and in one cell of its face, in Ni, Ni at 0.4 Å, NiSi at 1.1 Å, NiSi at 1.7 Å"], "other_endings": ["in the same DFT with Ni₂Si ending in Ni, NiSi at 0.7 Å, NiSi at 1.3 Å, Ni at 2.0 Å, which ranks 0.43 J/m² behind: electron barrier 0.66 eV, hole barrier 0.67 eV, dipole +0.50 eV and work of separation 1.35 J/m², with a bare work function of 4.79 eV for Ni₂Si and Ni–Se nearest across (its joined cell's furthest atom, of Ge, moved 0.74 Å)", "in the same DFT with Ni₂Si ending in NiSi, NiSi at 0.7 Å, Ni at 1.4 Å, Ni at 1.8 Å, which ranks 0.80 J/m² behind: electron barrier 0.67 eV, hole barrier 0.66 eV, dipole +0.30 eV and work of separation 1.04 J/m², with a bare work function of 4.60 eV for Ni₂Si and Ni–Ge nearest across (its joined cell's furthest atom, of Se, moved 0.82 Å)"], "bonding": "shortest distance across 2.27 Å (Ni–Se, the film's atom first); contacts within 1.17 times their covalent radii and 0.7 Å of both atoms' shortest: Ni–Se 7.7 per nm² at 2.27–2.42 Å, Ni–Ge 15.4 per nm² at 2.28–2.51 Å", "structure": {"cell_A": [[3.785, 0.0, 0.0], [0.0, 13.713, 0.0], [0.0, 0.0, 51.2]], "symbols": "Ge Se Se Ge Ge Se Se Ge Ge Se Se Ge Ge Se Se Ge Ge Se Se Ge Ge Se Se Ge Ge Se Se Ge Ge Se Se Ge Ge Se Se Ge Ge Se Se Ge Ge Se Se Ge Ge Se Se Ge Ge Se Se Ge Ge Se Se Ge Ge Se Se Ge Ni Si Si Ni Ni Ni Ni Si Si Ni Ni Ni Ni Si Si Ni Ni Ni Ni Si Si Ni Ni Ni Ni Si Si Ni Ni Ni Ni Si Si Ni Ni Ni Ni Si Si Ni Ni Ni Ni Si Si Ni Ni Ni Ni Si Si Ni Ni Ni Ni Si Si Ni Ni Ni", "substrate_atoms": 60, "positions_from_the_learned_potential_A": [[2.83, 2.82, 6.79], [0.94, 4.54, 7.0], [2.84, 2.26, 9.26], [0.94, 0.55, 9.48], [2.84, 4.04, 12.31], [0.95, 2.34, 12.58], [2.84, 0.05, 14.8], [0.95, 1.75, 15.07], [2.84, 2.82, 17.76], [0.95, 4.52, 18.03], [2.84, 2.23, 20.26], [0.95, 0.53, 20.52], [2.84, 4.04, 23.21], [0.95, 2.34, 23.48], [2.84, 0.05, 25.71], [0.95, 1.75, 25.98], [2.85, 2.72, 29.44], [0.96, 4.39, 29.48], [2.84, 2.51, 32.04], [0.97, 13.39, 32.15], [2.83, 7.39, 6.79], [0.94, 9.11, 7.0], [2.84, 6.83, 9.26], [0.94, 5.12, 9.48], [2.84, 8.61, 12.31], [0.95, 6.91, 12.58], [2.84, 4.62, 14.8], [0.95, 6.33, 15.07], [2.84, 7.39, 17.76], [0.95, 9.09, 18.03], [2.84, 6.81, 20.26], [0.95, 5.1, 20.52], [2.84, 8.61, 23.21], [0.95, 6.91, 23.48], [2.84, 4.62, 25.71], [0.95, 6.33, 25.98], [2.85, 7.37, 28.42], [0.96, 9.07, 28.84], [2.85, 7.05, 30.9], [0.96, 5.5, 31.81], [2.83, 11.96, 6.79], [0.94, 13.68, 7.0], [2.84, 11.4, 9.26], [0.94, 9.69, 9.48], [2.84, 13.18, 12.31], [0.95, 11.48, 12.58], [2.84, 9.19, 14.8], [0.95, 10.9, 15.07], [2.84, 11.96, 17.76], [0.95, 13.66, 18.03], [2.84, 11.38, 20.26], [0.95, 9.67, 20.52], [2.84, 13.18, 23.21], [0.95, 11.48, 23.48], [2.84, 9.19, 25.71], [0.95, 10.9, 25.98], [2.85, 12.13, 28.8], [0.96, 13.67, 29.58], [2.86, 10.95, 31.1], [0.97, 9.25, 31.38], [2.86, 2.71, 44.41], [2.86, 0.45, 44.31], [0.97, 10.71, 43.97], [0.97, 12.99, 43.83], [0.97, 1.6, 43.24], [2.86, 11.59, 42.92], [2.86, 0.21, 42.04], [2.86, 2.49, 42.09], [0.97, 12.76, 41.56], [0.97, 10.49, 41.5], [0.97, 1.27, 40.74], [2.86, 11.99, 40.42], [2.86, 2.76, 39.75], [2.86, 0.49, 39.6], [0.97, 10.78, 39.18], [0.97, 13.04, 39.04], [0.97, 1.71, 38.36], [2.86, 11.49, 37.99], [2.86, 0.19, 37.31], [2.86, 2.46, 37.26], [0.97, 12.73, 36.77], [0.97, 10.47, 36.55], [0.97, 1.27, 35.93], [2.86, 11.97, 35.58], [2.86, 2.73, 34.99], [2.86, 0.5, 34.74], [0.97, 10.8, 34.22], [0.97, 13.06, 34.4], [0.94, 1.77, 33.35], [2.86, 12.13, 33.04], [2.86, 9.57, 44.41], [2.86, 7.31, 44.31], [0.97, 3.86, 43.97], [0.97, 6.13, 43.83], [0.97, 8.46, 43.24], [2.86, 4.74, 42.92], [2.86, 7.07, 42.04], [2.86, 9.35, 42.09], [0.97, 5.9, 41.56], [0.97, 3.63, 41.5], [0.97, 8.13, 40.74], [2.86, 5.13, 40.42], [2.86, 9.61, 39.75], [2.86, 7.35, 39.6], [0.97, 3.92, 39.18], [0.97, 6.18, 39.04], [0.97, 8.58, 38.32], [2.86, 4.69, 38.01], [2.86, 7.06, 37.32], [2.86, 9.31, 37.14], [0.96, 5.9, 36.71], [0.97, 3.63, 36.71], [0.97, 8.04, 35.88], [2.86, 5.21, 35.55], [2.86, 9.64, 34.88], [2.86, 7.41, 34.37], [0.97, 3.94, 34.47], [0.96, 6.16, 34.11], [0.97, 8.62, 33.57], [2.86, 4.53, 33.16]], "relaxed_positions_A": [[2.83, 2.82, 6.79], [0.94, 4.54, 7.0], [2.84, 2.26, 9.26], [0.94, 0.55, 9.48], [2.84, 4.04, 12.31], [0.95, 2.34, 12.58], [2.84, 0.05, 14.8], [0.95, 1.75, 15.07], [2.84, 2.82, 17.76], [0.95, 4.52, 18.03], [2.84, 2.23, 20.26], [0.95, 0.53, 20.52], [2.84, 4.04, 23.21], [0.95, 2.34, 23.48], [2.84, 0.05, 25.71], [0.95, 1.75, 25.98], [2.85, 2.69, 29.42], [0.96, 4.36, 29.43], [2.85, 2.54, 32.04], [0.96, 13.41, 32.13], [2.83, 7.39, 6.79], [0.94, 9.11, 7.0], [2.84, 6.83, 9.26], [0.94, 5.12, 9.48], [2.84, 8.61, 12.31], [0.95, 6.91, 12.58], [2.84, 4.62, 14.8], [0.95, 6.33, 15.07], [2.84, 7.39, 17.76], [0.95, 9.09, 18.03], [2.84, 6.81, 20.26], [0.95, 5.1, 20.52], [2.84, 8.61, 23.21], [0.95, 6.91, 23.48], [2.84, 4.62, 25.71], [0.95, 6.33, 25.98], [2.85, 7.41, 28.33], [0.96, 9.09, 28.79], [2.85, 7.01, 30.79], [0.96, 5.49, 31.79], [2.83, 11.96, 6.79], [0.94, 13.68, 7.0], [2.84, 11.4, 9.26], [0.94, 9.69, 9.48], [2.84, 13.18, 12.31], [0.95, 11.48, 12.58], [2.84, 9.19, 14.8], [0.95, 10.9, 15.07], [2.84, 11.96, 17.76], [0.95, 13.66, 18.03], [2.84, 11.38, 20.26], [0.95, 9.67, 20.52], [2.84, 13.18, 23.21], [0.95, 11.48, 23.48], [2.84, 9.19, 25.71], [0.95, 10.9, 25.98], [2.85, 12.03, 28.82], [0.96, 13.6, 29.57], [2.85, 10.9, 31.13], [0.96, 9.18, 31.38], [2.86, 2.73, 44.46], [2.86, 0.47, 44.36], [0.96, 10.73, 44.03], [0.96, 13.0, 43.89], [0.96, 1.62, 43.29], [2.86, 11.61, 42.97], [2.85, 0.23, 42.09], [2.86, 2.51, 42.14], [0.96, 12.77, 41.61], [0.96, 10.5, 41.55], [0.96, 1.29, 40.79], [2.85, 12.0, 40.47], [2.86, 2.77, 39.81], [2.86, 0.51, 39.65], [0.96, 10.79, 39.23], [0.96, 13.05, 39.09], [0.96, 1.76, 38.37], [2.86, 11.44, 37.99], [2.86, 0.19, 37.38], [2.86, 2.45, 37.19], [0.96, 12.73, 36.8], [0.96, 10.48, 36.54], [0.96, 1.24, 35.93], [2.86, 12.03, 35.57], [2.85, 2.75, 34.95], [2.86, 0.52, 34.7], [0.96, 10.82, 34.23], [0.96, 13.08, 34.38], [0.96, 1.78, 33.34], [2.86, 12.17, 33.02], [2.86, 9.59, 44.46], [2.86, 7.33, 44.36], [0.96, 3.87, 44.03], [0.96, 6.15, 43.89], [0.96, 8.48, 43.29], [2.86, 4.75, 42.97], [2.85, 7.09, 42.09], [2.86, 9.36, 42.14], [0.96, 5.92, 41.61], [0.96, 3.64, 41.55], [0.96, 8.14, 40.79], [2.85, 5.15, 40.47], [2.86, 9.63, 39.81], [2.86, 7.36, 39.65], [0.96, 3.93, 39.23], [0.96, 6.2, 39.09], [0.96, 8.63, 38.34], [2.86, 4.64, 38.02], [2.86, 7.05, 37.39], [2.86, 9.27, 37.09], [0.96, 5.9, 36.77], [0.96, 3.64, 36.7], [0.96, 8.01, 35.9], [2.86, 5.24, 35.54], [2.86, 9.66, 34.88], [2.86, 7.44, 34.33], [0.96, 3.96, 34.48], [0.96, 6.17, 34.09], [0.96, 8.64, 33.59], [2.86, 4.55, 33.14]], "largest_force_eV_per_A": 0.019}, "notes_on_the_results": {"warnings": ["The crystals have begun to react or mix, and the values include that. These atoms have lost at least half of their shortest bonds to their own crystal, and are bonded to the other: 1 Se of GeSe (from Ge to Ni).", "The calculated cell of GeSe differs in shape from its measured one by over 5%, so the fit and the strains may not be the real crystal's."]}, "run_times": ["structure search with the learned potential PET-MAD and D3 (120 atoms): 240 s on 16 vCPUs (AMD EPYC).", "r²SCAN+rVV10 potentials and edges of a bulk crystal in our DFT code (8 atoms): 7 s on 16 vCPUs (AMD EPYC).", "HSE06 band edges of a bulk crystal in our DFT code (8 atoms): 10 s on 16 vCPUs (AMD EPYC).", "r²SCAN+rVV10 relaxation of a slab in our DFT code, 7 runs (60 to 120 atoms): 88 to 622 s each on 16 vCPUs (Intel Xeon).", "r²SCAN+rVV10 single point of a slab in our DFT code, 7 runs (60 to 120 atoms): 57 to 833 s each on 16 vCPUs (Intel Xeon)."]}